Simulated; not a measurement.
{"formula": "CaPdF6", "space_group": "R-3m", "property": "orbital make-up of the electronic states", "method": {"name": "r²SCAN, with Löwdin's projections of the states", "program": "our DFT code", "known_error": "In our tests on 61 crystals, our DFT code and VASP agreed within 0.05 eV on a centre and 1 point on a share nine times in ten, but another choice of orbitals often changes a share by 10 to 60% of itself, and typically moves a centre by 0.1 eV, or by 0.3 for an early metal's d and 0.7 for a metal's p."}, "notes": ["Our DFT code projects the states on free atoms' orbitals, made orthogonal by Löwdin's method, and our own script averages over energy, so counts and shares are approximate.", "A shell's centre is the mean energy of the middle 80% of its filled states, over all its element's atoms, and its marks are the means around their 10% and 90% points. Its count includes its share of the bonds, so a formally empty shell has one too.", "What a shell has below the lowest energy that is counted, as in the 2s bands of N, O and F, is left out, so its count can be short.", "Energies are from the valence-band top, and states are counted down to −12 eV. A shell may have gaps between its marks, so its centre is a mean and needn't be a level. Weight in a distant band can pull a mark far out, and the centre too.", "The shares of the highest filled and the lowest empty state are means over any states that are degenerate with them. Those within 0.3 eV can differ, since a flatter band nearby can outweigh that state.", "The rest of the states lies in shells that aren't named, such as most elements' outer s, or in no orbital, as between the atoms. Most metals' empty p shells aren't projected on, so their neighbours' counts and shares take in part of that weight.", "The empty d shell of Ca is projected on for the shares, and not for the counts.", "The d shell of Ca is wide enough to take in part of the neighbours' states, so its weight in the filled states can be too high.", "The remaining notes are on the crystal's structure and ground state.", "In our tests on compounds of Rh, Ir, Pd, Pt or Au with oxygen or a halogen, the gap in r²SCAN was typically 30 to 50% narrower than HSE06's, which may itself be too wide."], "caution": "The crystal's structure or ground state is in some doubt; see the notes after the results.", "structure": {"cell": {"a": 7.059, "c": 6.781}, "sites": [["Ca", "3a", 0, 0, 0], ["Pd", "3b", 0, 0, 0.5], ["F", "18h", 0.1202, 0.8798, 0.6795]], "relaxed_in": "r²SCAN", "starting_structure": "a calculated one from the Alexandria database"}, "values": {"filled_shells": {"Pd 4d": {"electrons_per_atom": 7.5, "centre_eV": -3.35, "lower_mark_eV": -5.9, "upper_mark_eV": -0.3}, "F 2p": {"electrons_per_atom": 5.6, "centre_eV": -2.74, "lower_mark_eV": -5.2, "upper_mark_eV": -0.9}}, "shares_within_0.3_eV_of_the_valence_band_top_percent": {"F 2p": 58, "Pd 4d": 40, "the rest": 2}, "shares_within_0.3_eV_of_the_conduction_band_bottom_percent": {"Pd 4d": 52, "F 2p": 41, "Ca 3d": 1, "the rest": 6}, "shares_of_the_highest_filled_state_percent": {"F 2p": 61, "Pd 4d": 38, "Ca 3d": 1, "the rest": 1}, "shares_of_the_lowest_empty_state_percent": {"Pd 4d": 55, "F 2p": 39, "the rest": 6}}, "ground_state": {"method": "r²SCAN", "program": "our DFT code", "energy_above_hull_meV_per_atom": 48, "magnetic_order": "none"}, "notes_on_the_results": {"notes": ["The remaining notes are on the crystal's structure and ground state.", "The crystal lies 48 meV per atom above another structure of this formula, a measured one (COD 1537399) in space group R-3."]}, "run_times": {"this_property": ["Our DFT code, r²SCAN single point with density of states, 2 runs (8 atoms, 6×6×6 k-mesh, 12×12×12 k-mesh for the density of states): 7 s each on 16 vCPUs (AMD EPYC).", "Of these, the runs added for the analysis of the shells (methods run: r²SCAN) used 1.9 vCPU-minutes.", "Of these, the runs added for the analysis of the band edges (methods run: r²SCAN) used 1.9 vCPU-minutes.", "A calculation may also rest on runs that weren't added for it."]}}